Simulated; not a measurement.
{"formula": "C12H11Cl2HgNO3", "space_group": "P-1", "property": "orbital make-up of the electronic states", "method": {"name": "r²SCAN+rVV10, with Löwdin's projections of the states", "program": "our DFT code", "known_error": "In our tests on 61 crystals, our DFT code and VASP agreed within 0.05 eV on a centre and 1 point on a share nine times in ten, but another choice of orbitals often changes a share by 10 to 60% of itself, and typically moves a centre by 0.1 eV, or by 0.3 for an early metal's d and 0.7 for a metal's p."}, "notes": ["Our DFT code projects the states on free atoms' orbitals, made orthogonal by Löwdin's method, and our own script averages over energy, so counts and shares are approximate.", "A shell's centre is the mean energy of the middle 80% of its filled states, over all its element's atoms, and its marks are the means around their 10% and 90% points. Its count includes its share of the bonds, so a formally empty shell has one too.", "What a shell has below the lowest energy that is counted, as in the 2s bands of N, O and F, is left out, so its count can be short.", "Energies are from the valence-band top, and states are counted down to −12 eV, or −17 for Hg 5d. A shell may have gaps between its marks, so its centre is a mean and needn't be a level. Weight in a distant band can pull a mark far out, and the centre too.", "The shares of the highest filled and the lowest empty state are means over any states that are degenerate with them. Those within 0.3 eV can differ, since a flatter band nearby can outweigh that state.", "The rest of the states lies in shells that aren't named, such as most elements' outer s, or in no orbital, as between the atoms. Most metals' empty p shells aren't projected on, so their neighbours' counts and shares take in part of that weight.", "These states are calculated without spin–orbit coupling, which would split Hg 5d.", "The remaining notes are on the crystal's structure and ground state.", "In a crystal of molecules, the gap in r²SCAN+rVV10 was typically 35 to 45% narrower than by G₀W₀ in our tests."], "structure": {"cell": {"a": 7.047, "b": 9.527, "c": 10.587, "alpha": 72.25, "beta": 76.83, "gamma": 72.54}, "sites": [["N", "2i", 0.1427, 0.1096, 0.076], ["H", "2i", 0.0932, 0.2167, 0.5498], ["H", "2i", 0.0915, 0.5612, 0.3617], ["H", "2i", 0.1683, 0.0219, 0.477], ["H", "2i", 0.2525, 0.2437, 0.9008], ["H", "2i", 0.2979, 0.5924, 0.1378], ["H", "2i", 0.2977, 0.3138, 0.6808], ["H", "2i", 0.3504, 0.9876, 0.5802], ["H", "2i", 0.3563, 0.4237, 0.5142], ["H", "2i", 0.4292, 0.0291, 0.7937], ["H", "2i", 0.4177, 0.7649, 0.9252], ["H", "2i", 0.4826, 0.6146, 0.365], ["Hg", "2i", 0.0277, 0.3335, 0.1714], ["C", "2i", -0.0018, 0.8009, 0.3523], ["C", "2i", 0.012, 0.9448, 0.2779], ["C", "2i", 0.1034, 0.6738, 0.3013], ["C", "2i", 0.1317, 0.9669, 0.1489], ["C", "2i", 0.2181, 0.6901, 0.177], ["C", "2i", 0.2325, 0.8369, 0.0981], ["C", "2i", 0.2332, 0.9431, 0.565], ["C", "2i", 0.2463, 0.1278, 0.9537], ["C", "2i", 0.3245, 0.7896, 0.5365], ["C", "2i", 0.3407, 0.8615, 0.967], ["C", "2i", 0.346, 0.0069, 0.8943], ["C", "2i", 0.4179, 0.3415, 0.6008], ["O", "2i", 0.087, 0.9265, 0.6811], ["O", "2i", 0.269, 0.6752, 0.5956], ["O", "2i", 0.4742, 0.7999, 0.4343], ["Cl", "2i", 0.2636, 0.5054, 0.9214], ["Cl", "2i", 0.2935, 0.2671, 0.2999]], "relaxed_in": "r²SCAN+rVV10", "starting_structure": "a measured one from the Crystallography Open Database"}, "values": {"filled_shells": {"N 2p": {"electrons_per_atom": 3.6, "centre_eV": -4.33, "lower_mark_eV": -9.6, "upper_mark_eV": -1.0}, "H 1s": {"electrons_per_atom": 0.7, "centre_eV": -5.73, "lower_mark_eV": -9.6, "upper_mark_eV": -3.0}, "Hg 5d": {"electrons_per_atom": 9.9, "centre_eV": -5.71, "lower_mark_eV": -6.5, "upper_mark_eV": -3.7}, "C 2p": {"electrons_per_atom": 2.7, "centre_eV": -5.27, "lower_mark_eV": -9.5, "upper_mark_eV": -1.3}, "O 2p": {"electrons_per_atom": 4.3, "centre_eV": -4.63, "lower_mark_eV": -8.4, "upper_mark_eV": -1.6}, "Cl 3p": {"electrons_per_atom": 5.6, "centre_eV": -1.99, "lower_mark_eV": -4.5, "upper_mark_eV": -1.2}}, "shares_within_0.3_eV_of_the_valence_band_top_percent": {"C 2p": 74, "O 2p": 16, "N 2p": 6, "H 1s": 2, "Cl 3p": 1, "the rest": 1}, "shares_within_0.3_eV_of_the_conduction_band_bottom_percent": {"C 2p": 74, "N 2p": 19, "O 2p": 1, "Cl 3p": 1, "the rest": 5}, "shares_of_the_highest_filled_state_percent": {"C 2p": 75, "O 2p": 15, "N 2p": 6, "Cl 3p": 2, "H 1s": 1, "the rest": 1}, "shares_of_the_lowest_empty_state_percent": {"C 2p": 74, "N 2p": 20, "O 2p": 1, "the rest": 4}}, "ground_state": {"method": "r²SCAN+rVV10", "program": "our DFT code", "energy_above_hull_meV_per_atom": 239, "magnetic_order": "none"}, "notes_on_the_results": {"notes": ["The remaining notes are on the crystal's structure and ground state.", "Its volume ends 5% smaller than in the measured structure from which it began. The calculation leaves out thermal and zero-point expansion."]}, "run_times": {"this_property": ["Our DFT code, r²SCAN+rVV10 single point with density of states (60 atoms, 36 k-points, 378-point k-mesh for the density of states): 6.0 min on 16 vCPUs (Intel Xeon)."]}}